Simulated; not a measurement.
{"defect": "a vacancy of O", "passivant": "2 F", "place": "0.3 Å into the Si from interface 1, Si(001) under SiO₂", "stack": "SiO₂ on Si(001) (model 3)", "series": ["the passivants of one O vacancy (at O208, a vacancy of O) in a stack of SiO₂ on Si(001) (model 3), by the passivant", "2 F, at the vacancy that O208 leaves in a stack of SiO₂ on Si(001) (model 3), and in stacks of the same bonding, by the channel's share of Ge"], "model": "The clean cell has 208 atoms and is 10.9 × 10.9 Å in the plane. It repeats 18 Å of Si and 12 Å of amorphous SiO₂, with no vacuum. In the plane the Si has r²SCAN's lattice constant (a = 5.444 Å). The film is one small, fully bonded network of about 2.2 g/cm³, which stands in for the glass. The channel's atoms with one, two and three bonds to O number 2, 5 and 2 at interface 1, and 2, 5 and 0 at interface 2. The cell is one of 48 networks that were annealed by switching bonds under a model of springs, with six H atoms on chosen sorts of site. The learned potential PET-MAD relaxed the lowest, and r²SCAN chose among eight for a low energy, a clean gap, a small field in the channel and a usual density. The cell was aged until 47 anneals and pushes with PET-MAD proposed nothing that r²SCAN put 0.01 eV lower. r²SCAN then relaxed its atoms and its period. A real interface has many local structures, and this is only one. The disorder of so small a cell leaves a built-in field of about 0.5 V/nm in the film, in HSE06, which shifts its levels with depth.", "method": "Plane-wave PAW DFT in our DFT code, with waves that fade out about a cutoff of 510 eV and end at 561, the one k-point (¼, ¼, ¼) and 0.01 eV of Gaussian smearing. The meta-GGA r²SCAN and the screened hybrid HSE06 each relaxed all the atoms, at a fixed lattice. The learned potential PET-MAD, which knows no charge, relaxed 46 starts of the bare defect and 54 with the passivant, and proposed their forms. Rough neutral single points, and then the relaxed states' orbitals, suggested which charges could be stable with the Fermi level between about -1.6 and 2.7 eV on HSE06's scale below. No charge past ±4 was tried, nor past ±2 in a cell that differs from the clean one only by an O atom or an added H. r²SCAN relaxed the likeliest forms, and any that were built by rule, with the charge +2, +1 or 0 when bare and +2, +1 or 0 with the passivant. In each charge that the bare defect or the passivated one held, it also relaxed any new form among the lowest two that another learned potential found from those forms and 32 or more distortions. For the bare and the passivated defect that search had two rounds, whose starts and forms are counted together, repeats included. The second had more and other distortions, and handed up to twice as many forms to r²SCAN. HSE06 relaxed the lowest of them, and further starts. Each charge's lowest state was then solved again with a free spin and a search for lower electronic states. A charge counts only if it stays at the defect, and its periodic images are removed by this study's own solution of Komsa and Pasquarello's model for layered dielectrics. The single points are only of the charges that HSE06 holds. So small a cell can't show a shallow level. A layer's band edges are calculated apart, in the same functional on a k-mesh, and lined up by the potential at its inner atoms. They are the bulk material's, and lack a thin layer's confinement, though a monolayer's are those of the lone sheet. A crystal's have r²SCAN's shift from spin–orbit coupling, which nothing else has, and a glass's lie in the tails of its bands. No energy has vibrations or temperature.", "known_errors": "Against 10 measured activation energies of H₂'s reaction with dangling bonds and of the H's loss, with zero-point terms, HSE06 was 0.35 eV off on average (16% of their size). That missed our marks, but beat predicting no change between like cases. The others' mean misses were: HISS 0.36 eV (17%), r²SCAN 0.39 eV (18%). At the Si and Ge of a channel, its barriers counted from H₂ in the gas were on average 0.33 eV too low (21%), and its energies to free an H atom 0.48 eV too high (18%). Some of the measured barriers count from H₂ dissolved in the oxide, which could move that first error by 0.1 eV (6%) either way. Those are all in Si, SiGe, SiC or SiO₂, and no other material's, passivant's or step's energy was checked. r²SCAN's anharmonic X–H stretches were on average 2.6% from 12 measured ones, some of them on free surfaces. That failed our check, as it did no better between like cases than predicting no change. Against 10 measured levels of dangling bonds at Si and SiC under SiO₂, HSE06 was 0.58 eV off on average (28% of the gap). That failed our check, as it did no better between like cases than predicting no change. On Si its +1/0 levels were on average 0.31 eV too low (28%), and its 0/−1 levels 0.13 eV too high (12%). On SiC those of a C adatom over a second-layer C, which may not be the measured centre, were 2.01 eV too high (62%). Against 46 measured levels of main-group defects in bulk crystals, placed in the middle of such stacks' channels, HSE06 gave a value for 43, and was 0.13 eV off on average (7% of the gap). That missed our marks, but beat predicting no change between like cases. Against 24 measured levels of transition metals placed likewise, HSE06 was 0.18 eV off on average (13% of the gap). That passed our check. Against 9 measured levels in insulators, which are less surely assigned, HSE06 gave a value for 7, and was 0.54 eV off on average (8% of the insulator's calculated gap), mostly too low. That missed our marks, but beat predicting no change between like cases. Against 36 measured valence offsets at insulators, HSE06 was 0.73 eV off on average (36% of their size), mostly too low. That missed our marks, but beat predicting no change between like cases. HSE06's isotropic hyperfine couplings were a median of 22% from 9 measured ones. That missed our marks, but beat predicting no change between like cases. This stack's HSE06 barrier for holes from Si into amorphous SiO₂, as a mean over its interfaces, is 0.69 eV (15%) under the median of 4 laboratories' measurements. This stack's HSE06 barrier for electrons from the valence edge of Si into amorphous SiO₂, as a mean over its interfaces, is 0.55 eV (13%) under the median of 2 laboratories' measurements. A 4×4 k-mesh moved r²SCAN's formation energies of seven defects by up to 0.03 eV (about 1%) in a stack on Si that is 12 Å wide, and a Si vacancy's by 0.18 eV (about 5%) in one of 11 Å. The search for forms had one round unless the method says two, and it can miss a lower one, above all in a glass. After one round, a harder search put some charge over 0.1 eV lower in r²SCAN in 18 of 70 random defects, by 0.55 eV on average (19% of those formation energies) and up to 1.3. After two, a third round did so in 8 of 50 others, by 0.47 eV on average (23% of those formation energies) and up to 1.0. A state with fewer than two unpaired electrons had our DFT code's light search for lower electronic states, and its standard one lowered none of 180 such states. In 139 defects, VASP's r²SCAN levels on the same structures differed by 0.02 eV on average (0.8% of the first layer's HSE06 gap). In 73 cases drawn at random, a wider search from another seed found a passivated form over 0.1 eV lower in r²SCAN for 21, by up to 3.44 eV (74% of its binding energy). In 69 cases, VASP's r²SCAN binding energy on the same structures differed by 0.03 eV on average (0.5%).", "notes": ["The lone interstitial: In HSE06's charge +1 it brings the new bonds Si55–F209 and Si61–F209. In HSE06's charge −1 it brings the new bond Si54–F209.", "Bare: Other charges were tried only in r²SCAN, which gave none that HSE06 took up. This cell can't show a shallow level.", "With the passivant: In HSE06 these atoms have left their sites in the clean stack, by up to 1.8 Å: in charge 0, Si98. The energies and levels of such a charge include that rearrangement.", "With the passivant: The defect may have further levels in its own layer's wider gap, since a charge whose orbital lies in the bands of Si can't be kept on it here.", "With the passivant: At a level outside the gap of Si, one of the two charges would in time give its carrier to those bands. It stays at the defect here, since this thin cell's gap is wider or its own atoms hold it."], "conventions": "Edges, levels and orbitals count from each functional's own valence edge of Si, where that layer comes nearest to the bare defect, though a lone interstitial inside that layer counts from the edge at its own place. A built-in field makes that edge vary with depth, which moves any energy that changes the charge. A binding energy is what it takes to remove the passivant, and a reaction energy is negative where passivation gives energy off. An energy at an edge or at mid-gap has the Fermi level there in Si, and each defect in its lowest held charge. Atoms keep their numbers in the clean stack, added ones follow those, and z runs across the layers. Each near atom is at its periodic image nearest the defect, so a bond may cross the cell's edge. An IAO charge is an atom's charge in our DFT code's intrinsic atomic orbitals.", "band_edges_eV": {"HSE06": {"Si": {"valence": 0.0, "conduction": 1.13}, "amorphous SiO₂": {"valence": -3.43, "conduction": 4.05}}, "HISS": {"Si": {"valence": 0.0, "conduction": 1.41}, "amorphous SiO₂": {"valence": -3.92, "conduction": 4.62}}, "TASK": {"Si": {"valence": 0.0, "conduction": 1.0}, "amorphous SiO₂": {"valence": -3.24, "conduction": 5.26}}, "r²SCAN": {"Si": {"valence": 0.0, "conduction": 0.76}, "amorphous SiO₂": {"valence": -2.85, "conduction": 3.52}}, "G₀W₀ from HSE06, in the bulk crystal, on HSE06's scale, with no like correction to the defect's levels": {"known_error": "G₀W₀'s edges aren't shown to be better than the hybrids'. It has no vertex terms or vibrations, its gap of Si is 1.41 eV, or 26% over the 1.12 measured at room temperature, and a start from r²SCAN made seven crystals' gaps 6 to 15% narrower.", "Si": {"valence": -0.55, "conduction": 0.86}}}, "binding_energy_eV": {"against 2 free F atoms": {"with both in charge 0": {"HSE06": 9.51, "HISS": 9.71, "r²SCAN": 10.08}, "at the valence edge": {"HSE06": 9.51, "HISS": 9.71, "r²SCAN": 10.08}, "at mid-gap": {"HSE06": 9.51, "HISS": 9.71, "r²SCAN": 10.08}, "at the conduction edge": {"HSE06": 9.51, "HISS": 9.71, "r²SCAN": 10.08}}, "against 2 separate atoms of interstitial F, as found at one place 8.1 Å into the Si": {"at the valence edge, where HSE06 gives that the charge +1": {"HSE06": 2.9, "r²SCAN": 3.5}, "at mid-gap, where HSE06 gives that the charge +1": {"HSE06": 4.03, "r²SCAN": 4.26}, "at the conduction edge, where HSE06 gives that the charge −1": {"HSE06": 4.27, "r²SCAN": 4.62}}}, "reaction_energy_at_mid-gap_eV": {"exchanging atoms with F₂ molecules": {"HSE06": -7.95, "HISS": -8.41, "r²SCAN": -8.37}, "from 2 HF, giving off H₂": {"HSE06": -2.14, "HISS": -2.33, "r²SCAN": -2.73}}, "effect on the gap of Si": {"bare, it is neutral across the gap; with the passivant, it is neutral across the gap": ["HSE06", "HISS", "TASK", "r²SCAN"]}, "lowest_held_charges_as_the_Fermi_level_rises_through_that_gap": {"bare": {"HSE06": ["0"], "HISS": ["0"], "TASK": ["0"], "r²SCAN": ["0"]}, "passivated": {"HSE06": ["0"], "HISS": ["0"], "TASK": ["0"], "r²SCAN": ["0"]}}, "charge_transition_levels_eV": {"bare": "No deep level was found.", "passivated": {"+2/+1, which are never the lowest together in HSE06": {"HSE06": 0.16, "HISS": 0.32, "TASK": -0.54, "r²SCAN": -0.17}, "+2/0": {"HSE06": -0.42, "HISS": -0.2, "TASK": -1.06, "r²SCAN": -0.72}, "+1/0, which are never the lowest together in HSE06": {"HSE06": -0.99, "HISS": -0.72, "TASK": -1.57, "r²SCAN": -1.26}}}, "agreement_of_the_functionals": {"spread_of_the_binding_energy_at_mid-gap": "0.57 eV, or 6% of HSE06's binding energy", "all_give_the_reaction_with_the_elements_one_sign": true}, "bare_at_mid-gap_in_HSE06": [{"charge": "0", "net_spin_moment_mu_B": 0, "atoms": [{"atom": "Si99", "bonds_angstrom": {"O190": 1.658, "Si92": 2.367, "Si91": 2.371, "Si98": 2.606}, "bond_angles_degrees": [98.3, 104.6, 105.4, 108.0, 110.7, 127.7], "iao_charge": 0.57, "iao_charge_in_the_clean_stack": 1.09}, {"atom": "Si98", "bonds_angstrom": {"O203": 1.659, "Si95": 2.289, "Si90": 2.323, "Si99": 2.606}, "bond_angles_degrees": [96.8, 102.0, 106.9, 109.7, 112.5, 128.9], "iao_charge": 0.56, "iao_charge_in_the_clean_stack": 1.06}], "distances_across_the_defect_angstrom": {"Si99–Si98": 2.61}, "new_bonds_angstrom": {"Si98–Si99": 2.61}, "largest_move_of_a_host_atom_angstrom": {"within 5 Å": 0.27, "beyond": 0.21}, "included_correction_for_periodic_images_eV": 0.0}], "passivated_in_HSE06": [{"charge": "+2", "net_spin_moment_mu_B": 0, "atoms": [{"atom": "F209", "bonds_angstrom": {"Si98": 1.789, "Si99": 1.841}, "bond_angles_degrees": [135.1], "iao_charge": -0.45}, {"atom": "F210", "bonds_angstrom": {"Si90": 1.704, "Si82": 1.869}, "bond_angles_degrees": [145.1], "iao_charge": -0.45}, {"atom": "Si99", "bonds_angstrom": {"O190": 1.598, "F209": 1.841, "Si92": 2.332, "Si91": 2.355}, "bond_angles_degrees": [97.6, 98.1, 113.2, 113.5, 113.5, 118.5], "iao_charge": 1.0, "iao_charge_in_the_clean_stack": 1.09}, {"atom": "Si98", "bonds_angstrom": {"O203": 1.595, "F209": 1.789, "Si95": 2.254, "Si90": 2.301}, "bond_angles_degrees": [91.7, 104.7, 110.6, 111.6, 112.0, 122.9], "iao_charge": 0.99, "iao_charge_in_the_clean_stack": 1.06}, {"atom": "Si82", "bonds_angstrom": {"F210": 1.869, "Si93": 2.323, "Si77": 2.341, "Si74": 2.354}, "bond_angles_degrees": [88.2, 106.3, 107.5, 114.9, 117.2, 117.9], "iao_charge": 0.42, "iao_charge_in_the_clean_stack": -0.02}, {"atom": "Si90", "bonds_angstrom": {"O108": 1.631, "F210": 1.704, "Si98": 2.301, "Si81": 2.334}, "bond_angles_degrees": [95.0, 104.0, 104.9, 107.8, 118.3, 124.4], "iao_charge": 0.94, "iao_charge_in_the_clean_stack": 0.47}], "distances_across_the_defect_angstrom": {"Si99–Si98": 3.35}, "new_bonds_angstrom": {"Si82–F210": 1.87, "Si90–F210": 1.7, "Si98–F209": 1.79, "Si99–F209": 1.84}, "broken_bonds_angstrom": {"Si82–Si90": 3.41}, "largest_move_of_a_host_atom_angstrom": {"within 5 Å": 0.54, "beyond": 0.1}, "localised_orbitals": [{"eV": 0.79, "spin": "both", "filling": 0.0, "share_on_the_near_atoms": 0.51, "largest_shares": {"Si99": 0.07, "Si98": 0.07, "Si90": 0.05, "F209": 0.05}}], "included_correction_for_periodic_images_eV": 0.17}, {"charge": "+1", "net_spin_moment_mu_B": 1, "atoms": [{"atom": "F209", "bonds_angstrom": {"Si99": 1.722, "Si98": 1.919}, "bond_angles_degrees": [140.0], "iao_charge": -0.46}, {"atom": "F210", "bonds_angstrom": {"Si99": 1.581}, "iao_charge": -0.52}, {"atom": "Si99", "bonds_angstrom": {"F210": 1.581, "O190": 1.601, "F209": 1.722, "Si91": 2.326}, "bond_angles_degrees": [94.9, 106.3, 108.4, 110.6, 116.1, 117.8], "iao_charge": 1.48, "iao_charge_in_the_clean_stack": 1.09}, {"atom": "Si98", "bonds_angstrom": {"O203": 1.601, "F209": 1.919, "Si95": 2.24, "Si90": 2.313}, "bond_angles_degrees": [99.3, 99.4, 103.6, 110.6, 113.6, 125.3], "iao_charge": 0.96, "iao_charge_in_the_clean_stack": 1.06}, {"atom": "Si92", "bonds_angstrom": {"Si83": 2.308, "Si100": 2.309, "Si84": 2.321}, "bond_angles_degrees": [109.8, 112.8, 112.8], "iao_charge": -0.05, "iao_charge_in_the_clean_stack": -0.11}], "distances_across_the_defect_angstrom": {"Si99–Si98": 3.42}, "new_bonds_angstrom": {"Si98–F209": 1.92, "Si99–F209": 1.72, "Si99–F210": 1.58}, "broken_bonds_angstrom": {"Si92–Si99": 3.45}, "largest_move_of_a_host_atom_angstrom": {"within 5 Å": 1.01, "beyond": 0.1}, "hirshfeld_spins": {"Si92": 0.48}, "hyperfine_couplings_MHz": [{"atom": "Si92", "isotope": "Si-29", "isotropic": -214.2, "principal_values": [-340.7, -151.2, -150.8]}, {"atom": "F209", "isotope": "F-19", "isotropic": 99.4, "principal_values": [81.9, 82.9, 133.4]}, {"atom": "Si74", "isotope": "Si-29", "isotropic": -29.3, "principal_values": [-40.0, -24.7, -23.3]}, {"atom": "Si79", "isotope": "Si-29", "isotropic": -26.1, "principal_values": [-37.6, -20.7, -19.9]}], "localised_orbitals": [{"eV": 0.56, "spin": "down", "filling": 0.0, "share_on_the_near_atoms": 0.54, "largest_shares": {"Si92": 0.37}}], "included_correction_for_periodic_images_eV": 0.05}, {"charge": "0", "net_spin_moment_mu_B": 0, "atoms": [{"atom": "F209", "bonds_angstrom": {"Si99": 1.614}, "iao_charge": -0.54}, {"atom": "F210", "bonds_angstrom": {"Si98": 1.59}, "iao_charge": -0.53}, {"atom": "Si99", "bonds_angstrom": {"F209": 1.614, "O190": 1.619, "Si92": 2.326, "Si91": 2.337}, "bond_angles_degrees": [90.3, 106.1, 107.8, 112.8, 115.6, 123.4], "iao_charge": 1.1, "iao_charge_in_the_clean_stack": 1.09}, {"atom": "Si98", "bonds_angstrom": {"F210": 1.59, "O203": 1.617, "O108": 1.629, "Si90": 2.329}, "bond_angles_degrees": [98.4, 98.7, 106.3, 107.8, 121.0, 126.8], "iao_charge": 1.52, "iao_charge_in_the_clean_stack": 1.06}, {"atom": "Si90", "bonds_angstrom": {"Si98": 2.329, "Si81": 2.39, "Si82": 2.432, "Si95": 2.527}, "bond_angles_degrees": [98.2, 100.6, 111.1, 113.3, 116.4, 117.7], "iao_charge": -0.09, "iao_charge_in_the_clean_stack": 0.47}, {"atom": "O108", "bonds_angstrom": {"Si98": 1.629, "Si97": 1.636}, "bond_angles_degrees": [124.6], "iao_charge": -0.9, "iao_charge_in_the_clean_stack": -0.89}, {"atom": "Si95", "bonds_angstrom": {"Si84": 2.366, "Si85": 2.377, "Si90": 2.527, "Si103": 2.556}, "bond_angles_degrees": [95.5, 97.8, 103.4, 107.7, 112.3, 139.1], "iao_charge": 0.04, "iao_charge_in_the_clean_stack": -0.11}], "distances_across_the_defect_angstrom": {"Si99–Si98": 3.87}, "new_bonds_angstrom": {"Si90–Si95": 2.53, "Si98–O108": 1.63, "Si98–F210": 1.59, "Si99–F209": 1.61}, "broken_bonds_angstrom": {"Si90–O108": 3.22, "Si95–Si98": 3.67}, "largest_move_of_a_host_atom_angstrom": {"within 5 Å": 1.77, "beyond": 0.25}, "included_correction_for_periodic_images_eV": 0.0, "near_atoms_angstrom": {"F209": [0.23, 0.76, -0.58], "F210": [-0.37, -0.94, 0.93], "Si98": [0.41, -1.96, 0.0], "Si99": [-1.18, 1.41, -1.04], "O190": [-1.94, 1.83, 0.32], "O203": [1.96, -1.9, 0.46], "Si90": [0.72, -1.8, -2.3], "O200": [1.72, 2.01, 1.7], "O108": [-0.5, -3.29, 0.28], "Si95": [2.55, -0.04, -2.28], "Si91": [-2.59, 0.0, -2.25], "Si92": [-0.04, 2.93, -2.39], "Si105": [2.41, 3.01, 0.57], "Si81": [-1.16, -1.19, -3.64], "O166": [-1.36, -0.67, 3.74], "Si97": [-1.99, -3.54, -0.32], "Si103": [3.78, 1.45, -0.61], "H109": [-3.92, -1.31, 0.36], "Si84": [1.38, 1.5, -3.64], "O157": [0.38, -2.62, 3.3], "Si124": [-1.12, -2.29, 3.85], "O177": [-2.23, -3.03, 2.96], "Si82": [1.46, -3.81, -3.44], "Si85": [4.18, -1.26, -3.5]}}], "higher_forms_with_the_passivant": {"charge +2": {"r²SCAN": [{"eV_higher": 0.3, "net_spin_moment_mu_B": 0, "new_bonds_angstrom": {"Si90–O107": 1.81, "Si98–O108": 1.85, "Si98–F209": 1.58, "Si98–F210": 2.06, "Si99–F210": 1.65}, "broken_bonds_angstrom": {"Si90–Si98": 3.1}}]}, "charge +1": {"r²SCAN": [{"eV_higher": 0.12, "net_spin_moment_mu_B": 1, "new_bonds_angstrom": {"Si82–F210": 1.76, "Si90–F210": 1.85, "Si98–F209": 1.6}, "broken_bonds_angstrom": {"Si82–Si90": 3.52}}, {"eV_higher": 0.29, "net_spin_moment_mu_B": 1, "new_bonds_angstrom": {"Si90–O107": 1.95, "Si90–F210": 1.95, "Si98–F209": 1.58, "Si98–F210": 1.66}, "broken_bonds_angstrom": {"Si90–Si98": 3.38}}]}, "charge 0": {"HSE06": [{"eV_higher": 0.03, "net_spin_moment_mu_B": 0, "new_bonds_angstrom": {"Si98–F210": 1.6, "Si99–F209": 1.6}}], "r²SCAN": [{"eV_higher": 0.14, "net_spin_moment_mu_B": 0, "new_bonds_angstrom": {"Si98–F210": 1.61, "Si99–F209": 1.61}}, {"eV_higher": 0.37, "net_spin_moment_mu_B": 0, "new_bonds_angstrom": {"Si98–F210": 1.65, "Si99–F209": 1.62}}]}}, "run_times": ["r²SCAN relaxation in our DFT code, 30 runs (207 to 209 atoms): 37 to 885 s each on 16 vCPUs (AMD EPYC, AMD EPYC 9755, AMD EPYC 9R45, Intel Xeon, Intel Xeon 6975P-C).", "search of the defect's forms with the learned potential PET-MAD, 6 runs (207 to 209 atoms): 197 to 520 s each on 16 vCPUs (AMD EPYC, Intel Xeon).", "r²SCAN single point with a search for lower states in our DFT code, 2 runs (207 to 208 atoms): 67 to 87 s each on 16 vCPUs (AMD EPYC).", "r²SCAN rough single points on the proposed forms in our DFT code, 11 runs (207 to 209 atoms): 26 to 100 s each on 16 vCPUs (AMD EPYC, AMD EPYC 9755, Intel Xeon, Intel Xeon 6975P-C).", "relaxations with a learned potential, and not DFT, 12 runs (207 to 209 atoms): 3 to 14 s each on one shared H100.", "HSE06 relaxation in our DFT code, 2 runs (207 to 208 atoms): 10 to 17 s each on one H200.", "HSE06 single point with a search for lower states in our DFT code, 2 runs (207 to 208 atoms): 24 to 27 s each on one H200.", "HISS single point with a search for lower states in our DFT code, 2 runs (207 to 208 atoms): 39 to 50 s each on one H200.", "TASK single point with a search for lower states in our DFT code, 2 runs (207 to 208 atoms): 72 to 76 s each on 16 vCPUs (AMD EPYC).", "r²SCAN relaxation in our DFT code, 30 runs (208 to 209 atoms): 10 to 23 s each on one H100.", "r²SCAN single point with a search for lower states in our DFT code, 7 runs (209 atoms): 10 to 12 s each on one H100.", "HSE06 relaxation in our DFT code, 9 runs (209 atoms): 12 to 32 s each on one H100.", "HSE06 single point with a search for lower states in our DFT code, 6 runs (209 atoms): 27 to 31 s each on one H100.", "HISS single point with a search for lower states in our DFT code, 3 runs (209 atoms): 40 to 42 s each on one H100.", "TASK single point with a search for lower states in our DFT code, 3 runs (209 atoms): 10 to 12 s each on one H100."]}